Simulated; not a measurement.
{"step": "SiH3N(C(CH3)(NCH3))(CH3)* → Me-amd* + SiH3*", "abbreviations": {"Me-amd": "N,N'-dimethylacetamidinate, C4H9N2"}, "face": "Ru(10-15)", "about": "Part of a network of reactions for the thermal atomic layer deposition of Ru on itself. The slab was cut from the crystal at rev-vdW-DF2's lattice (a = 2.711, c = 4.276 Å), and is 7.2 Å thick, with its lowest 50% of atoms held. It has narrow (0001) terraces, between steps of both close-packed sorts. In rev-vdW-DF2's tests of this slab with Cl, CO and an adatom, a finer k-mesh than the energies' moved an energy of adsorption by up to 0.01 eV (0.6%), a wider cell (where the site was the same) by 0.01 eV (0.6%), and more held layers by 0.13 eV (7.0%), where the percentages are of those energies' mean size.", "method": "Plane-wave PAW DFT in our DFT code. rev-vdW-DF2 made the structures and vibrations, from starts that learned potentials proposed, and r²SCAN+rVV10, optB88-vdW and RPBE are single points on those structures. optB88-vdW is close kin to rev-vdW-DF2, so their agreement shows little, and RPBE has no dispersion, so it binds large fragments too weakly. A star marks what is adsorbed. Each fragment is alone in its cell on a clean face, where a film that grows is crowded and rough. Energies are electronic, with no zero-point energy unless they say so. The slab is Ru80, with its lowest 40 atoms held, in a cell of 1.35 nm² by 25 Å, with a dipole correction. Its k-mesh is 2×2 shifted for structures and 3×3 for energies, which are extrapolated from a Gaussian smearing of 0.2 eV. Each energy had a search for lower electronic states. rev-vdW-DF2's also tested for a magnet, and the other methods have spin only where it found one. Wavenumbers are with the slab held still, so by the reduced mass the stretch of a bond to one of its atoms is too low, by up to about half where that atom is much the lighter. Reactants and products are each at their lowest found, and apart, from runs that aren't among those timed here. For a metal complex that any cycle doses, a whole silane, H2, O2, O3 and N2O, that is only among the forms in which it lands from the gas. Free molecules and solids were relaxed in rev-vdW-DF2 too, in cells and meshes of their own, and each method has one cutoff for them and the slab. Atoms count as bonded within 1.22 times the sum of their covalent radii plus 0.1 Å, and hollows of different stacking aren't told apart.", "search": "The learned potential PET-MAD began 18 scans and 40 guesses with the bonds half made, and refined the lowest, which it also tried at 24 other places. Another learned potential climbed from 32 copies of the lowest tops. DFT tried 1 of the lowest paths, and a lower one may exist. Moves between sites and conformers are taken to be faster than the step. One calculator jumped between all these structures, which is the likely cause of any warning on its trajectory's energy.", "known_errors": ["Against 15 barriers of small molecules on Ru, Rh, Ir and NiAl, derived from measurements (three are those of functionals that match molecular beams, one of them RPBE), the mean absolute error was 0.41 eV (46% of the mean size) in rev-vdW-DF2, 0.50 (55%) in r²SCAN+rVV10, 0.35 (39%) in optB88-vdW and 0.16 (18%) in RPBE. On average rev-vdW-DF2 put the 7 from the gas 0.56 eV (77%) too low, the 5 splittings on the surface 0.29 eV (31%) too low and the 3 recombinations 0.28 eV (22%) too high. In rev-vdW-DF2, 29 differences between them of over 0.2 eV (0.87 on average) were 58% off, and 86% had the right sign. So rev-vdW-DF2 missed our pass mark (0.2 eV and 25%, with differences under 50% off and 85% right in sign). RPBE met it. Trends between faces are barely tested. No measured case had a halogen, a precursor or a large ligand, or was on Mo or a silicide.", "A random 162 steps were searched again on PET-MAD alone, about three times as hard and from another seed. In rev-vdW-DF2 its top was over 0.1 eV lower (about 14% of a typical barrier) in 24, and that much higher in 11. Only 10 of the lower ones were converged saddles that lead to the products, and those were at most 0.5 eV lower.", "As a test of the program alone, VASP made r²SCAN+rVV10 single points on the same structures for 1099 steps of smaller fragments without spin. Its barriers differed from our DFT code's by a mean 0.004 eV (0.6% of their mean size), and by at most 0.03."], "outcome": "The top is a saddle that was converged on DFT's forces, with a negative curvature along its mode. DFT relaxations from its two sides gave the structures before and after it. Those could stop at 0.05 eV/Å, so either may be a shelf and no true minimum.", "top_above_the_reactants_eV": {"rev-vdW-DF2": 0.88, "r²SCAN+rVV10": 0.98, "optB88-vdW": 0.87, "RPBE": 0.84, "range": "0.14 eV, 16% of their mean size (0.11 eV without RPBE)"}, "top_above_the_free_molecule_eV": {"rev-vdW-DF2": -3.82, "r²SCAN+rVV10": -4.29, "optB88-vdW": -3.49, "RPBE": -1.65, "range": "2.64 eV, 80% of their mean size (0.80 eV without RPBE)", "signs": "agree"}, "reaction_energy_eV": {"rev-vdW-DF2": -0.08, "r²SCAN+rVV10": -0.14, "optB88-vdW": -0.26, "RPBE": -0.63, "range": "0.55 eV, 198% of their mean size (0.18 eV without RPBE)", "signs": "agree"}, "rates": {"about": "By transition-state theory, at kT/h over the highest in free energy of the top and the two sides, with no tunnelling, diffusion or count of equivalent paths. Where two fragments meet, a constant is per site, and is to be multiplied by both coverages. The adsorbate's atoms vibrate harmonically on a rigid slab, with imaginary modes and those under 50 cm⁻¹ raised to that, which understates the entropy of what is loosely bound.", "°C": [200, 300, 400], "forward": {"rev-vdW-DF2_zero_point_change_to_the_top_eV": -0.08, "rev-vdW-DF2_prefactor_over_the_top_at_300_°C_per_s": "1.5e+13", "log10_rate_constant_per_s": {"rev-vdW-DF2": [4.6, 6.2, 7.3], "r²SCAN+rVV10": [3.5, 5.2, 6.5], "optB88-vdW": [4.7, 6.2, 7.3], "RPBE": [5.0, 6.5, 7.5], "range": [1.5, 1.3, 1.0], "range_without_RPBE": [1.2, 1.0, 0.8]}}, "backward": {"rev-vdW-DF2_zero_point_change_to_the_top_eV": -0.05, "rev-vdW-DF2_prefactor_over_the_top_at_300_°C_per_s": "3.1e+11", "log10_rate_constant_per_s": {"rev-vdW-DF2": [1.8, 3.5, 4.6], "r²SCAN+rVV10": [0.0, 2.0, 3.4], "optB88-vdW": [0.0, 2.0, 3.4], "RPBE": [-3.6, -1.0, 0.9], "range": [5.4, 4.5, 3.7], "range_without_RPBE": [1.8, 1.5, 1.2]}}, "from_the_gas": {"about": "Of an ideal gas that is trapped at every collision, and then either leaves or takes this step, on 15 sites a nm².", "collisions_per_site_and_s_at_10_Pa": [7500.0, 6800.0, 6300.0], "log10_chance_per_collision": {"rev-vdW-DF2": [0.0, 0.0, 0.0], "r²SCAN+rVV10": [0.0, 0.0, 0.0], "optB88-vdW": [0.0, 0.0, 0.0], "RPBE": [0.0, 0.0, 0.0], "range": [0.0, 0.0, 0.0], "range_without_RPBE": [0.0, 0.0, 0.0]}}}, "in_rev-vdW-DF2": {"apart": {"SiH3N(C(CH3)(NCH3))(CH3)*": "N to 2 Ru; C to 1 Ru; N to 1 Ru; Si to 5 Ru; H to 1 Ru (×3)", "Me-amd*": "N to 1 Ru (×2)", "SiH3*": "Si to 3 Ru; H to 1 Ru (×2)"}, "along_the_path": {"before": {"eV_against_the_top_on_the_structures_mesh": -0.88, "parting_N11–Si16_Å": 1.87, "bonded": "N to 2 Ru; C to 1 Ru; N to 1 Ru; Si to 5 Ru; H to 1 Ru (×3)"}, "top": {"eV_against_the_top_on_the_structures_mesh": 0.0, "parting_N11–Si16_Å": 2.69, "bonded": "N to 2 Ru; C to 1 Ru; N to 1 Ru; Si to 5 Ru; H to 1 Ru (×3)"}, "after": {"eV_against_the_top_on_the_structures_mesh": -0.74, "parting_N11–Si16_Å": 3.26, "bonded": "N to 2 Ru (×2); C to 1 Ru; Si to 5 Ru; H to 1 Ru (×2); H to 3 Ru"}}, "at_the_top": {"bonds_to_the_slab_Å": {"N5–Ru(s)": [2.1, 2.11], "C6–Ru(s)": [2.15], "N11–Ru(s)": [2.09], "Si16–Ru(s)": [2.34, 2.5, 2.53, 2.64, 2.72], "H17–Ru(s)": [1.79], "H18–Ru(s)": [1.75], "H19–Ru(s)": [1.88]}, "own_bonds_Å": {"C1–N5": 1.46, "N5–C6": 1.4, "C6–C7": 1.51, "C6–N11": 1.44, "N11–C12": 1.47, "Si16–H17": 1.69, "Si16–H18": 1.75, "Si16–H19": 1.64}, "bader_charge_e": -0.49, "bader_charges_e": {"C1": 0.33, "N5": -1.04, "C6": 0.6, "C7": 0.03, "N11": -1.0, "C12": 0.31, "Si16": 1.5}, "work_function_eV": {"clean": 4.87, "with_it": 4.22}, "d_band_centre_of_the_bonded_atoms_when_clean_eV": -1.44, "largest_move_of_a_slab_atom_Å": 0.11, "wavenumbers_cm-1": "254i 113 126 131 147 166 170 186 200 230 237 264 301 323 339 354 443 487 538 545 588 678 736 745 854 884 994 1011 1055 1059 1070 1075 1093 1124 1183 1275 1348 1354 1374 1389 1412 1415 1419 1422 1425 1431 1435 1487 2883 2912 2915 2939 2980 2986 2997 3015 3032", "structure_Å": "C1 0.00 0.00 2.35; H2 0.08 0.65 3.23; H3 -0.92 0.25 1.80; H4 -0.07 -1.05 2.68; N5 1.14 0.23 1.46; C6 2.44 -0.23 1.74; C7 2.71 -1.02 3.00; H8 2.64 -0.38 3.89; H9 3.72 -1.45 2.97; H10 1.99 -1.85 3.11; N11 3.46 0.66 1.26; C12 3.97 1.65 2.21; H13 4.72 2.28 1.71; H14 3.16 2.30 2.57; H15 4.45 1.16 3.08; Si16 5.57 -0.87 0.59; H17 6.60 -1.94 1.39; H18 4.37 -2.09 0.88; H19 6.16 0.46 1.36; Ru(s) 1.40 1.58 -0.12; Ru(s) 1.69 -1.10 -0.09; Ru(s) 3.69 0.51 -0.81; Ru(s) 6.12 -0.62 -1.68; Ru(s) 4.01 -2.25 -0.83; Ru(s) 7.47 0.90 0.08; Ru(s) 7.82 -1.85 0.08"}}, "notes": ["Past the top further bonds part, to give Me-amd* + SiH2* + H*, so the path doesn't end at the equation's products, and any backward rate follows only from detailed balance."], "doubts": ["Some of these results are doubtful; see the notes after them."], "notes_on_the_results": {"doubts": ["On PET-MAD the molecule broke as it landed in 101 of 112 tries, so it probably also has a faster way to split than this one."]}, "run_times": ["a search for a fragment's poses with the learned potential PET-MAD (99 atoms): 2,473 s on 16 vCPUs (Intel Xeon).", "a search for a step's saddles with the learned potential PET-MAD (99 atoms): 739 s on 16 vCPUs (AMD EPYC).", "rev-vdW-DF2 search for a saddle and its ends in our DFT code, with the learned potential PET-MAD choosing the steps (99 atoms): 677 s on 16 vCPUs (AMD EPYC).", "rev-vdW-DF2 relaxation of a slab in our DFT code (80 atoms): 45 s on 16 vCPUs (AMD EPYC).", "rev-vdW-DF2 single point on a slab in our DFT code, with a search for lower electronic states, 3 runs (80 to 99 atoms): 31 to 424 s each on 16 vCPUs (AMD EPYC).", "r²SCAN+rVV10 single point on a slab in our DFT code, with a search for lower electronic states, 2 runs (80 to 99 atoms): 170 to 210 s each on 16 vCPUs (AMD EPYC).", "optB88-vdW single point on a slab in our DFT code, with a search for lower electronic states, 2 runs (80 to 99 atoms): 45 to 81 s each on 16 vCPUs (AMD EPYC).", "RPBE single point on a slab in our DFT code, with a search for lower electronic states, 2 runs (80 to 99 atoms): 39 to 82 s each on 16 vCPUs (AMD EPYC).", "searches for saddles and their ends with a learned potential, and not DFT (99 atoms): 49 s on one shared H100.", "rev-vdW-DF2 force constants of an adsorbate by finite differences in our DFT code, 4 runs (99 atoms): 908 to 1,392 s each on 16 vCPUs (Intel Xeon)."]}